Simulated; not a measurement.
{"formula": "Pb2NpTeO8", "space_group": "P2_1/c", "property": "Mössbauer parameters", "of": {"nucleus": "237Np"}, "method": {"name": "r²SCAN", "program": "dft", "known_error": "In our tests its isomer shifts missed 6 measured ones by 6 mm/s on average, of a range of 92."}, "notes": ["The parameters are for atoms at rest. They are calculated with harder PAW data than usual. Velocities are for the γ ray of 59.54 keV. The coupling is eQVzz, for the ground level's tabulated quadrupole moment Q of +3886 mb (Stone, IAEA, INDC(NDS)-0833, 2021).", "The isomer shift is against NpAl₂, from the density at the nucleus by a straight line that is fitted to the measured shifts of 6 sites. So few sites, of which only one is in a metal, make the known error itself unsure. The one of Np(VI) was missed by 16 mm/s when it was left out of the fit. We haven't compared this nucleus's calculated couplings with measured ones.", "Spin–orbit coupling is left out, which can move the gradients at and beside Pb, Np and Te. In our tests it moved some heavy elements' by next to nothing, and Bi's in Bi₂Se₃ by over half.", "The gradients are those of the magnetic state, whose order, uneven filling of the orbitals or slight distortion can give a site a gradient or an asymmetry that the structure's symmetry forbids.", "The remaining notes are on the crystal's structure and ground state.", "A partly filled 5f shell has several states in r²SCAN, and a calculation can end in one that is up to 0.1 eV per atom above the lowest, with another gap and another ranking of the magnetic orders.", "The ground state's moments on neptunium are the spins alone, without the orbital moments that spin–orbit coupling brings. The real moments on neptunium, and their order, may be quite different, or they may vanish.", "r²SCAN puts the filled 5f levels of neptunium too high and the empty ones too low, so the real gap may be much wider than r²SCAN's, as it was by 1.5 to 2 eV in our tests of three dioxides.", "With spin–orbit coupling a gap in r²SCAN is usually too narrow, so it needn't be nearer the real one than the gap without.", "r²SCAN can choose the wrong magnetic order, or give one to a crystal that really has none."], "caution": "The crystal's structure or ground state is in some doubt; see the notes after the results.", "structure": {"cell": {"a": 5.754, "b": 7.787, "c": 7.929, "beta": 90.53}, "sites": [["Pb", "4e", 0.4954, 0.1663, 0.687], ["Np", "2a", 0, 0, 0], ["Te", "2c", 0, 0, 0.5], ["O", "4e", 0.1102, 0.0274, 0.7322], ["O", "4e", 0.1297, 0.7312, 0.9959], ["O", "4e", 0.2922, 0.0653, 0.0639], ["O", "4e", 0.2982, 0.0822, 0.4335]], "relaxed_in": "r²SCAN", "starting_structure": "a guess, made by putting other elements into another crystal's structure, and relaxing or resizing it with learned potentials"}, "values": {"sites": {"Np": {"isomer_shift_mm_per_s": -56, "quadrupole_coupling_mm_per_s": null}}}, "ground_state": {"method": "r²SCAN", "program": "dft", "energy_above_hull_meV_per_atom": 0, "magnetic_order": "ferromagnetic", "kind_of_order_is_decided_in_this_method": false}, "notes_on_the_results": {"notes": ["At Np the calculation gives a quadrupole coupling eQVzz of +181.87 mm/s, from Vzz = +93.0 towards a neighbouring O and η = 0.07, with Vzz in 10²¹ V/m².", "No quadrupole coupling is given as a value, since the f shell may be partly filled, and this calculation can't be relied on for which of its orbitals are filled.", "No hyperfine field is given, since at Np it usually comes mostly from the 5f electrons' orbital moment, which needs spin–orbit coupling.", "The remaining notes are on the crystal's structure and ground state.", "The magnetic order is undecided, since the lowest states are too close to rank with confidence.", "The gap depends on the order: in r²SCAN and on the same k-points, another state, with opposed spins and no net moment, has a gap that is 0.07 eV wider."]}, "run_times": {"this_property": ["r²SCAN single point with electric field gradients (24 atoms, 112 k-points, spin-polarised, 800 eV cutoff): 2.4 min on 16 vCPUs (Intel Xeon)."]}}